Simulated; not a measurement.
{"formula": "Cd(NH3)2Cl2", "space_group": "C2/m", "property": "electric field gradients and quadrupole couplings", "method": {"name": "r²SCAN+rVV10", "program": "dft", "known_error": "In our tests on 74 crystals, 83 quadrupole couplings of various elements lay typically 10% from the measured ones, and within 25% four times in five, though small ones can be far off."}, "notes": ["The gradients are for atoms at rest. Vzz is the tensor's principal value of largest size. A coupling is the size of eQVzz/h, for the isotope's tabulated quadrupole moment Q (Stone, IAEA, INDC(NDS)-0833, 2021). A site's number counts its element's sites in the structure's order.", "Our tests had no ²H, and no ¹⁴N in a molecule. Where water or a CH₃, NH₃ or NH₄ group turns, a measured coupling is an average, and can be far smaller.", "The remaining notes are on the crystal's structure and ground state.", "The gap in r²SCAN+rVV10 is typically 20 to 30% too narrow, by our tests."], "structure": {"cell": {"a": 8.189, "b": 8.062, "c": 3.946, "beta": 90.28}, "sites": [["Cd", "2a", 0, 0, 0], ["N", "4i", 0.2752, 0, 0.0131], ["H", "4i", 0.327, 0, 0.7796], ["H", "8j", 0.1801, 0.3987, 0.8623], ["Cl", "4h", 0, 0.2314, 0.5]], "relaxed_in": "r²SCAN+rVV10", "starting_structure": "a calculated one from the Materials Project"}, "values": {"sites": {"Cd": {"Vzz_1e21_V_per_m2": -17.7, "asymmetry": 0.11}, "N": {"Vzz_1e21_V_per_m2": -5.19, "asymmetry": 0.06, "isotope": "14N", "quadrupole_coupling_size_MHz": 2.56, "highest_NQR_line_MHz": 1.96}, "H1": {"Vzz_1e21_V_per_m2": 3.59, "asymmetry": 0.06, "isotope": "2H", "quadrupole_coupling_size_MHz": 0.248, "highest_NQR_line_MHz": 0.19}, "H2": {"Vzz_1e21_V_per_m2": 3.38, "asymmetry": 0.09, "isotope": "2H", "quadrupole_coupling_size_MHz": 0.233, "highest_NQR_line_MHz": 0.18}, "Cl": {"Vzz_1e21_V_per_m2": -5.19, "asymmetry": 0.3, "Vzz_axis": "at 58° to the line to its nearest atom, an H", "isotope": "35Cl", "quadrupole_coupling_size_MHz": 10.3, "highest_NQR_line_MHz": 5.2}}}, "ground_state": {"method": "r²SCAN+rVV10", "program": "dft", "energy_above_hull_meV_per_atom": 0, "magnetic_order": "none"}, "notes_on_the_results": {"notes": ["By Löwdin's projections, Cl's p orbital along the axis of Vzz holds 1.95 electrons, and the two across it 1.89 each on average. These counts move charge from anions to cations, so they compare only between sites with like neighbours, and to about 0.03 electron. In our tests an imbalance of under 0.2 electron followed the gradient poorly.", "The remaining notes are on the crystal's structure and ground state.", "The crystal's relaxation began in space group C2 with 11 atoms in the primitive cell, and ended within 0.03 Å of the higher symmetry of space group C2/m."]}, "run_times": {"this_property": ["r²SCAN+rVV10 single point with electric field gradients (11 atoms, 300 k-points): 7 s on 16 vCPUs (AMD EPYC).", "r²SCAN+rVV10 single point (11 atoms, 300 k-points): 9 s on 16 vCPUs (AMD EPYC).", "Together these used 4.3 vCPU-minutes."]}}